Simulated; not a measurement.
{"formula": "Ca3P4", "space_group": "Fdd2", "property": "second-order optical susceptibility", "method": {"name": "r²SCAN perturbation theory to third order, for the electrons at low frequency with the ions held", "program": "The DFT code, with our own scripts for the figures over directions", "known_error": "In our tests on CdTe, ZnGeP₂, GaAs and ZnO, whose gaps in r²SCAN are under 1.5 eV, the largest entries were 1.2, 1.2, 1.35 and 3.2 times those measured with infrared light (ZnO's by Zu et al., arXiv:2304.14532), and a smaller entry was far rougher."}, "notes": ["The response has local fields but no excitons, and keeps r²SCAN's own gap, which is about 1.1 eV on its k-mesh, though a mesh can miss the band edges.", "d is half of χ⁽²⁾, in Voigt's notation with x, y and z along a, b and c. Symmetry, and Kleinman's at low frequency, gives the entries that aren't listed, and all change sign in the inverted crystal.", "A powder's d is Kurtz and Perry's root mean square over orientations, which ignores phase matching. The largest d is a size, without its sign.", "A direction in square brackets is a lattice vector's."], "values": {"powder_d_pm_per_V": 20.8, "largest_d_with_pump_and_harmonic_polarised_alike_pm_per_V": 34.8, "light_polarised_for_that_d": "along [012]", "d_pm_per_V": {"d32": -30.5, "d31": 15.7, "d33": 1.95}, "refractive_indices_for_light_polarised": {"along a": 3.339, "along b": 3.004, "along c": 2.904}, "miller_ratio_pm_per_V": 0.033}, "structure": {"cell": {"a": 13.7, "b": 16.463, "c": 5.55}, "sites": [["Ca", "8a", 0, 0, 0], ["Ca", "16b", 0, 0.168, 0.481], ["P", "16b", 0.0833, 0.4991, -0.0003], ["P", "16b", 0.088, 0.3283, 0.4908]], "relaxed_in": "r²SCAN", "starting_structure": "a guess, made by putting other elements into another crystal's structure, and relaxing or resizing it with learned potentials"}, "ground_state": {"method": "r²SCAN", "program": "dft", "energy_above_hull_meV_per_atom": 25, "magnetic_order": "none"}, "notes_on_the_results": {"notes": ["Miller's ratio is the powder's d over the cube of the mean linear susceptibility. The run bounds its own numerical error at 0.37 pm/V in an entry of d.", "The remaining notes are on the crystal's structure and ground state.", "At its size, the gap in r²SCAN is typically 20 to 40% too narrow, by our tests, and can be under half the real one."]}, "run_times": {"this_property": ["r²SCAN DFPT Raman tensors and χ⁽²⁾ with their ground state (14 atoms, 4×4×4 k-mesh, 7×7×7 k-mesh for the density and further k-points of its own for the field's response): 3.6 min on 16 vCPUs (AMD EPYC)."]}}